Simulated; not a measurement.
{"formula": "Nb2WRh9", "space_group": "P4/mmm", "property": "orbital make-up of the electronic states", "method": {"name": "r²SCAN, with Löwdin's projections of the states", "program": "our DFT code", "known_error": "In our tests on 61 crystals, our DFT code and VASP agreed within 0.05 eV on a centre and 1 point on a share nine times in ten, but another choice of orbitals often changes a share by 10 to 60% of itself, and typically moves a centre by 0.1 eV, or by 0.3 for an early metal's d and 0.7 for a metal's p."}, "notes": ["Our DFT code projects the states on free atoms' orbitals, made orthogonal by Löwdin's method, and our own script averages over energy, so counts and shares are approximate.", "A shell's centre is the mean energy of the middle 80% of its filled states, over all its element's atoms, and its marks are the means around their 10% and 90% points. Its count includes its share of the bonds, so a formally empty shell has one too.", "Energies are from the Fermi level, and states are counted down to −12 eV, or −17 for Nb 4d and W 5d. A shell may have gaps between its marks, so its centre is a mean and needn't be a level. Weight in a distant band can pull a mark far out, and the centre too.", "Densities of states are of both spins, and are converged to about 5%, except beside narrow peaks and in dips. Those at the Fermi level are averaged over about 0.1 eV, so beside a steep edge they take in its tail.", "The rest of the states lies in shells that aren't named, such as most elements' outer s, or in no orbital, as between the atoms. Most metals' empty p shells aren't projected on, so their neighbours' counts and shares take in part of that weight.", "These states are calculated without spin–orbit coupling, which would split W 5d."], "values": {"filled_shells": {"Nb 4d": {"electrons_per_atom": 4.0, "centre_eV": -3.39, "lower_mark_eV": -5.6, "upper_mark_eV": -1.0}, "W 5d": {"electrons_per_atom": 4.7, "centre_eV": -3.76, "lower_mark_eV": -5.9, "upper_mark_eV": -1.2}, "Rh 4d": {"electrons_per_atom": 8.2, "centre_eV": -3.22, "lower_mark_eV": -5.4, "upper_mark_eV": -1.1}}, "states_at_the_fermi_level_per_eV_per_atom": 0.51, "mean_states_per_eV_per_atom_in_ranges_from_the_fermi_level": {"−1.5 to 0 eV": 0.87, "−0.3 to 0 eV": 0.48, "0 to 0.3 eV": 0.68, "0 to 1.5 eV": 0.91}, "shares_at_the_fermi_level_percent": {"Rh 4d": 80, "Nb 4d": 8, "W 5d": 5, "the rest": 7}, "states_at_the_fermi_level_per_eV_per_atom_of_its_element": {"Nb 4d": 0.23, "W 5d": 0.29, "Rh 4d": 0.55}}, "structure": {"cell": {"a": 3.855, "c": 11.572}, "sites": [["Nb", "2g", 0, 0, 0.3345], ["W", "1a", 0, 0, 0], ["Rh", "1c", 0.5, 0.5, 0], ["Rh", "2e", 0, 0.5, 0.5], ["Rh", "2h", 0.5, 0.5, 0.3315], ["Rh", "4i", 0, 0.5, 0.1622]], "relaxed_in": "r²SCAN", "starting_structure": "a calculated one from the Alexandria database"}, "ground_state": {"method": "r²SCAN", "program": "our DFT code", "energy_above_hull_meV_per_atom": 13, "magnetic_order": "none"}, "notes_on_the_results": {"notes": ["Within 1.5 eV of the Fermi level the density of states, per eV and atom and averaged over about 0.1 eV, is highest (1.40) at +1.00 eV. Within 1.5 eV of the Fermi level it is lowest (0.45) at +0.55 eV."]}, "run_times": {"this_property": ["Our DFT code, r²SCAN single point with density of states (12 atoms, 243 k-points, 1,734-point k-mesh for the density of states): 14 s on 16 vCPUs (AMD EPYC)."]}}